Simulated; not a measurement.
{"formula": "YAl3(BO3)4", "space_group": "R32", "property": "point defect", "of": {"defect": "Eu on Y's site"}, "method": {"name": "r²SCAN supercell at one k-point, searched from several starting structures in PBEsol, corrected for its size, and set against HSE06's band edges", "program": "VASP 6.6.1, with our DFT code for the band edges and the permittivity, and pydefect 0.10.1 for the correction", "known_error": "Levels of a 4f shell weren't checked against measurement, but in r²SCAN Eu's lay 1.1 and 2.9 eV nearer the valence band, in two crystals, than an empirical model of spectra puts them; formation energies were 0.5 eV off for Schottky and Frenkel pairs, nearly all in halides, and a like calculation of neutral oxygen vacancies was 0.8 eV off."}, "notes": ["Charges from +2 to −2 were calculated, in a supercell of 120 atoms whose images lie 11.0 Å apart. There, at one mean-value k-point, away from Γ, VASP relaxed 16 defect structures with PBEsol, and then, with r²SCAN, the best at each charge that the defect held. A relaxation stops, often at its first step in the second functional, once it is predicted to gain under 4 meV more in the first or 8 meV in the second, and that gain is counted. One that runs out of steps may have up to 50 meV left. The size correction (after Kumagai and Oba) uses a static permittivity of 9.8 to 10.9 by axis.", "Where Eu has a partly filled d or f shell, its levels are less sure, since r²SCAN misplaces such a shell. Spin–orbit coupling is left out, though it is strong in the f shell of Eu.", "The remaining notes are on the crystal's structure and ground state.", "The gap in r²SCAN is typically 20 to 30% too narrow, by our tests."], "caution": "Some of these results are doubtful; see the notes after them.", "values": {"host_band_gap_eV": 7.37, "stable_charges": [0, -1], "transition_levels": [{"charges": "0/-1", "above_valence_band_eV": 3.94, "below_conduction_band_eV": 3.43}], "formation_energy_with_fermi_level_at_valence_band_top_eV": {"0": -0.06, "-1": 3.87}, "formation_energy_with_fermi_level_in_mid_gap_eV": -0.06, "growth_for_these_energies": {"favours_the_defect": "most", "chemical_potentials_from_elements_at_0_K_eV": {"Eu": -7.28, "Y": -9.15}, "in_equilibrium_with": ["solid EuAl₃(BO₃)₄ from the Materials Project"]}, "unpaired_electrons": {"0": 6, "-1": 7}, "capture_of_a_carrier": {"charge_before": -1, "captures": "hole", "zero_phonon_line_eV": 3.94, "relaxation_energy_eV": 0.88, "mean_phonon_energy_meV": 84, "huang_rhys_factor": 10.4, "classical_barrier_to_nonradiative_capture_eV": 2.66, "emission_peak_if_radiative_eV": 3.06, "emission_width_at_300_K_eV": 0.67}}, "structure": {"cell": {"a": 9.286, "c": 7.225}, "sites": [["Y", "3a", 0, 0, 0], ["Al", "9d", 0.4442, 0, 0], ["B", "3b", 0, 0, 0.5], ["B", "9e", 0.557, 0, 0.5], ["O", "9e", 0.1488, 0, 0.5], ["O", "9e", 0.4087, 0, 0.5], ["O", "18f", 0.0331, 0.816, 0.1881]], "relaxed_in": "r²SCAN", "starting_structure": "a calculated one from the Materials Project"}, "ground_state": {"method": "r²SCAN", "program": "our DFT code", "energy_above_hull_meV_per_atom": 0, "magnetic_order": "none"}, "notes_on_the_results": {"notes": ["Aligned by the mean electrostatic potential, HSE06's valence-band top lies 0.94 eV below r²SCAN's, and its conduction-band bottom 0.32 eV above r²SCAN's, whose gap is 6.11 eV with the supercell's settings. Unless it is said below, a deep level stays put while those edges move, so its depth changes by that edge's shift.", "At a charge of 0, with six unpaired electrons and 98% of the atoms' spin on one Eu, it has 6 O at 2.36 to 2.38 Å, where Y had 6 O at 2.32 Å. At a charge of −1, with seven unpaired electrons and 99% of the atoms' spin on one Eu, it has 6 O at 2.46 Å, where Y had 6 O at 2.32 Å.", "At a charge of −1 the defect can capture a hole from the valence-band top, which frees 3.94 eV. The atoms then move, by 1.3 amu^½ Å in mass-weighted distance, and give 0.88 eV to phonons, so the emission peaks at 3.06 eV. Of that relaxation, 0.43 eV is the correction for the cell's size, mostly for the ions' polarisation beyond it. The motion and its forces are only those within the cell. By the forces that set off that motion, the phonons' mean energy is 84 meV, and so the Huang–Rhys factor is 10. That makes the band 0.64 eV wide at half its height in the cold, and 0.67 eV at 300 K. The two states' parabolas cross 2.7 eV up, which is the classical barrier to capture without light. Any error in HSE06's gap passes into these energies. Stiff modes rule the phonons' mean energy, so the Huang–Rhys factor is a lower bound. This isn't the light of a transition within Eu's own d or f shells, which wasn't calculated. The hole is taken from its band's edge, though by this method it first traps itself in this crystal, by 1.00 eV, which would lower the zero-phonon line by as much. In our tests in GaN, this method's emission peaks were 0.15 to 0.9 eV too low.", "O₂ is taken as no richer than at 1000 K and 1 bar, and all else is at 0 K. With the Fermi level less than 3.50 eV below the conduction-band bottom its energy is below zero, so it would form until it had pushed the Fermi level back. When neutral it costs about nothing, so it mixes freely with the host.", "Each charge's spin was set by Hund's rule. An electron that might trap itself beside it wasn't sought. Only the nearest neighbours are listed, so longer bonds may be left out. HSE06 often makes so wide a gap too narrow, by a few tenths of an eV or, in the widest, by over 2 eV, so levels may lie further from one edge or both than is given, and one just inside the true gap may be missed. The edges' error also passes into the formation energies of charged states, and of those with a shallow or localised carrier."]}, "run_times": {"this_property": ["Our DFT code, r²SCAN single point (20 atoms, 4×4×4 k-mesh): 9 s on 4 vCPUs (AMD EPYC).", "Our DFT code, HSE06 single point with band energies (20 atoms, 28 k-points, bands at 4 k-points): 42 s on 16 vCPUs (AMD EPYC).", "Our DFT code, r²SCAN single point with band energies (20 atoms, 100 k-points, bands at 4 k-points): 10 s on 4 vCPUs (AMD EPYC).", "Our DFT code, r²SCAN DFPT Γ-point phonons, permittivity and Born charges with their ground state (20 atoms, 4×4×4 k-mesh, further k-points of its own for the field's response): 20 s on 16 vCPUs (AMD EPYC).", "pydefect, finite-size charge corrections, 17 runs: 2 to 3 s each on 4 vCPUs, summing to 36 s.", "Its runs, timed or not, include those on the perfect crystal, and any on an element, but not those behind its hull of competing phases."]}}